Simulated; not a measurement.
{"formula": "Zn2InGaO5", "space_group": "Cm", "property": "electric field gradients and quadrupole couplings", "method": {"name": "r²SCAN", "program": "dft", "known_error": "In our tests on 74 crystals, 83 quadrupole couplings of various elements lay typically 10% from the measured ones, and within 25% four times in five, though small ones can be far off."}, "notes": ["The gradients are for atoms at rest. Vzz is the tensor's principal value of largest size. A coupling is the size of eQVzz/h, for the isotope's tabulated quadrupole moment Q (Stone, IAEA, INDC(NDS)-0833, 2021). A site's number counts its element's sites in the structure's order.", "Spin–orbit coupling is left out, which can move the gradients at and beside In. In our tests it moved some heavy elements' by next to nothing, and Bi's in Bi₂Se₃ by over half.", "The remaining notes are on the crystal's structure and ground state.", "The gap of an oxide of Zn, Cd, In or tetravalent Sn in r²SCAN is often half the real one."], "caution": "Some of these results are doubtful; see the notes after them.", "values": {"sites": {"Zn1": {"Vzz_1e21_V_per_m2": 7.58, "asymmetry": 0.24, "isotope": "67Zn", "quadrupole_coupling_size_MHz": 22.4, "highest_NQR_line_MHz": 6.63}, "Zn2": {"Vzz_1e21_V_per_m2": 7.41, "asymmetry": 0.7, "isotope": "67Zn", "quadrupole_coupling_size_MHz": 21.9, "highest_NQR_line_MHz": 6.08}, "Zn3": {"Vzz_1e21_V_per_m2": 5.52, "asymmetry": 0.32, "isotope": "67Zn", "quadrupole_coupling_size_MHz": 16.3, "highest_NQR_line_MHz": 4.79}, "Zn4": {"Vzz_1e21_V_per_m2": 6.13, "asymmetry": 0.95, "isotope": "67Zn", "quadrupole_coupling_size_MHz": 18.1, "highest_NQR_line_MHz": 4.82}, "Zn5": {"Vzz_1e21_V_per_m2": 2.92, "asymmetry": 0.09, "isotope": "67Zn", "quadrupole_coupling_size_MHz": 8.6, "highest_NQR_line_MHz": 2.58}, "Zn6": {"Vzz_1e21_V_per_m2": 3.24, "asymmetry": 0.58, "isotope": "67Zn", "quadrupole_coupling_size_MHz": 9.56, "highest_NQR_line_MHz": 2.71}, "Zn7": {"Vzz_1e21_V_per_m2": -3.24, "asymmetry": 0.61, "isotope": "67Zn", "quadrupole_coupling_size_MHz": 9.57, "highest_NQR_line_MHz": 2.7}, "Zn8": {"Vzz_1e21_V_per_m2": -4.52, "asymmetry": 0.19, "isotope": "67Zn", "quadrupole_coupling_size_MHz": 13.3, "highest_NQR_line_MHz": 3.98}, "Zn9": {"Vzz_1e21_V_per_m2": -3.06, "asymmetry": 0.32, "isotope": "67Zn", "quadrupole_coupling_size_MHz": 9.02, "highest_NQR_line_MHz": 2.65}, "Zn10": {"Vzz_1e21_V_per_m2": 2.16, "asymmetry": 0.91, "isotope": "67Zn", "quadrupole_coupling_size_MHz": 6.37, "highest_NQR_line_MHz": 1.71}, "Zn11": {"Vzz_1e21_V_per_m2": -0.88, "asymmetry": 0.18, "isotope": "67Zn", "quadrupole_coupling_size_MHz": 2.61, "highest_NQR_line_MHz": 0.777}, "Zn12": {"Vzz_1e21_V_per_m2": -6.19, "asymmetry": 0.5, "isotope": "67Zn", "quadrupole_coupling_size_MHz": 18.3, "highest_NQR_line_MHz": 5.24}, "In1": {"Vzz_1e21_V_per_m2": -7.61, "asymmetry": 0.99, "isotope": "115In", "quadrupole_coupling_size_MHz": 142, "highest_NQR_line_MHz": 21.7}, "In2": {"Vzz_1e21_V_per_m2": 6.8, "asymmetry": 0.02, "isotope": "115In", "quadrupole_coupling_size_MHz": 127, "highest_NQR_line_MHz": 21.1}, "In3": {"Vzz_1e21_V_per_m2": 9.07, "asymmetry": 0.34, "isotope": "115In", "quadrupole_coupling_size_MHz": 169, "highest_NQR_line_MHz": 28.0}, "In4": {"Vzz_1e21_V_per_m2": 8.62, "asymmetry": 0.16, "isotope": "115In", "quadrupole_coupling_size_MHz": 161, "highest_NQR_line_MHz": 26.8}, "In5": {"Vzz_1e21_V_per_m2": 8.55, "asymmetry": 0.43, "isotope": "115In", "quadrupole_coupling_size_MHz": 160, "highest_NQR_line_MHz": 26.2}, "In6": {"Vzz_1e21_V_per_m2": 7.73, "asymmetry": 0.36, "isotope": "115In", "quadrupole_coupling_size_MHz": 144, "highest_NQR_line_MHz": 23.8}, "Ga1": {"Vzz_1e21_V_per_m2": 10.5, "asymmetry": 0.33, "Vzz_axis": "at 90° to its shortest bond (to O)", "isotope": "69Ga", "quadrupole_coupling_size_MHz": 43.5, "highest_NQR_line_MHz": 22.1}, "Ga2": {"Vzz_1e21_V_per_m2": -4.55, "asymmetry": 0.67, "Vzz_axis": "at 14° to its shortest bond (to O)", "isotope": "69Ga", "quadrupole_coupling_size_MHz": 18.8, "highest_NQR_line_MHz": 10.1}, "Ga3": {"Vzz_1e21_V_per_m2": 2.17, "asymmetry": 0.87, "Vzz_axis": "along c", "isotope": "69Ga", "quadrupole_coupling_size_MHz": 8.97, "highest_NQR_line_MHz": 5.02}, "Ga4": {"Vzz_1e21_V_per_m2": -1.94, "asymmetry": 0.77, "Vzz_axis": "towards a neighbouring O", "isotope": "69Ga", "quadrupole_coupling_size_MHz": 8.03, "highest_NQR_line_MHz": 4.39}, "Ga5": {"Vzz_1e21_V_per_m2": -5.32, "asymmetry": 0.08, "Vzz_axis": "at 20° to its shortest bond (to O)", "isotope": "69Ga", "quadrupole_coupling_size_MHz": 22.0, "highest_NQR_line_MHz": 11.0}, "Ga6": {"Vzz_1e21_V_per_m2": -4.18, "asymmetry": 0.75, "Vzz_axis": "towards a neighbouring O", "isotope": "69Ga", "quadrupole_coupling_size_MHz": 17.3, "highest_NQR_line_MHz": 9.42}, "O1": {"Vzz_1e21_V_per_m2": -8.13, "asymmetry": 0.36, "isotope": "17O", "quadrupole_coupling_size_MHz": 5.03, "highest_NQR_line_MHz": 1.47}, "O2": {"Vzz_1e21_V_per_m2": 0.54, "asymmetry": 0.93, "isotope": "17O", "quadrupole_coupling_size_MHz": 0.336, "highest_NQR_line_MHz": 0.09}, "O3": {"Vzz_1e21_V_per_m2": 6.17, "asymmetry": 0.94, "isotope": "17O", "quadrupole_coupling_size_MHz": 3.82, "highest_NQR_line_MHz": 1.02}, "O4": {"Vzz_1e21_V_per_m2": -8.41, "asymmetry": 0.28, "isotope": "17O", "quadrupole_coupling_size_MHz": 5.2, "highest_NQR_line_MHz": 1.54}, "O5": {"Vzz_1e21_V_per_m2": 0.33, "asymmetry": 0.23, "isotope": "17O", "quadrupole_coupling_size_MHz": 0.205, "highest_NQR_line_MHz": 0.061}, "O6": {"Vzz_1e21_V_per_m2": 5.35, "asymmetry": 0.65, "isotope": "17O", "quadrupole_coupling_size_MHz": 3.31, "highest_NQR_line_MHz": 0.928}, "O7": {"Vzz_1e21_V_per_m2": 0.8, "asymmetry": 0.01, "isotope": "17O", "quadrupole_coupling_size_MHz": 0.496, "highest_NQR_line_MHz": 0.149}, "O8": {"Vzz_1e21_V_per_m2": 5.99, "asymmetry": 0.72, "isotope": "17O", "quadrupole_coupling_size_MHz": 3.71, "highest_NQR_line_MHz": 1.03}, "O9": {"Vzz_1e21_V_per_m2": 5.78, "asymmetry": 0.7, "isotope": "17O", "quadrupole_coupling_size_MHz": 3.58, "highest_NQR_line_MHz": 0.994}, "O10": {"Vzz_1e21_V_per_m2": -0.68, "asymmetry": 0.04, "isotope": "17O", "quadrupole_coupling_size_MHz": 0.422, "highest_NQR_line_MHz": 0.127}, "O11": {"Vzz_1e21_V_per_m2": -5.37, "asymmetry": 0.66, "isotope": "17O", "quadrupole_coupling_size_MHz": 3.33, "highest_NQR_line_MHz": 0.93}, "O12": {"Vzz_1e21_V_per_m2": 3.07, "asymmetry": 0.11, "isotope": "17O", "quadrupole_coupling_size_MHz": 1.9, "highest_NQR_line_MHz": 0.568}, "O13": {"Vzz_1e21_V_per_m2": -4.12, "asymmetry": 0.07, "isotope": "17O", "quadrupole_coupling_size_MHz": 2.55, "highest_NQR_line_MHz": 0.765}, "O14": {"Vzz_1e21_V_per_m2": -1.61, "asymmetry": 0.06, "isotope": "17O", "quadrupole_coupling_size_MHz": 0.996, "highest_NQR_line_MHz": 0.298}, "O15": {"Vzz_1e21_V_per_m2": -1.05, "asymmetry": 0.24, "isotope": "17O", "quadrupole_coupling_size_MHz": 0.647, "highest_NQR_line_MHz": 0.192}, "O16": {"Vzz_1e21_V_per_m2": -4.21, "asymmetry": 0.03, "isotope": "17O", "quadrupole_coupling_size_MHz": 2.61, "highest_NQR_line_MHz": 0.782}, "O17": {"Vzz_1e21_V_per_m2": 2.12, "asymmetry": 0.1, "isotope": "17O", "quadrupole_coupling_size_MHz": 1.31, "highest_NQR_line_MHz": 0.393}, "O18": {"Vzz_1e21_V_per_m2": -4.51, "asymmetry": 0.29, "isotope": "17O", "quadrupole_coupling_size_MHz": 2.79, "highest_NQR_line_MHz": 0.824}, "O19": {"Vzz_1e21_V_per_m2": -1.42, "asymmetry": 0.27, "isotope": "17O", "quadrupole_coupling_size_MHz": 0.881, "highest_NQR_line_MHz": 0.261}, "O20": {"Vzz_1e21_V_per_m2": 4.11, "asymmetry": 0.04, "isotope": "17O", "quadrupole_coupling_size_MHz": 2.55, "highest_NQR_line_MHz": 0.764}, "O21": {"Vzz_1e21_V_per_m2": 0.36, "asymmetry": 0.72, "isotope": "17O", "quadrupole_coupling_size_MHz": 0.221, "highest_NQR_line_MHz": 0.061}, "O22": {"Vzz_1e21_V_per_m2": -0.71, "asymmetry": 0.38, "isotope": "17O", "quadrupole_coupling_size_MHz": 0.437, "highest_NQR_line_MHz": 0.128}, "O23": {"Vzz_1e21_V_per_m2": -7.27, "asymmetry": 0.89, "isotope": "17O", "quadrupole_coupling_size_MHz": 4.5, "highest_NQR_line_MHz": 1.21}, "O24": {"Vzz_1e21_V_per_m2": -5.64, "asymmetry": 0.61, "isotope": "17O", "quadrupole_coupling_size_MHz": 3.49, "highest_NQR_line_MHz": 0.984}, "O25": {"Vzz_1e21_V_per_m2": 3.26, "asymmetry": 0.1, "isotope": "17O", "quadrupole_coupling_size_MHz": 2.02, "highest_NQR_line_MHz": 0.605}, "O26": {"Vzz_1e21_V_per_m2": 5.98, "asymmetry": 0.8, "isotope": "17O", "quadrupole_coupling_size_MHz": 3.7, "highest_NQR_line_MHz": 1.01}, "O27": {"Vzz_1e21_V_per_m2": 0.36, "asymmetry": 0.75, "isotope": "17O", "quadrupole_coupling_size_MHz": 0.221, "highest_NQR_line_MHz": 0.061}, "O28": {"Vzz_1e21_V_per_m2": 5.48, "asymmetry": 0.96, "isotope": "17O", "quadrupole_coupling_size_MHz": 3.39, "highest_NQR_line_MHz": 0.902}, "O29": {"Vzz_1e21_V_per_m2": 6.93, "asymmetry": 0.8, "isotope": "17O", "quadrupole_coupling_size_MHz": 4.29, "highest_NQR_line_MHz": 1.17}, "O30": {"Vzz_1e21_V_per_m2": 0.62, "asymmetry": 0.23, "isotope": "17O", "quadrupole_coupling_size_MHz": 0.382, "highest_NQR_line_MHz": 0.113}}}, "structure": {"cell": {"a": 17.254, "b": 3.294, "c": 23.09, "beta": 104.48}, "sites": [["Zn", "2a", 0, 0, 0], ["Zn", "2a", 0.0101, 0, 0.3823], ["Zn", "2a", 0.0729, 0, 0.8836], ["Zn", "2a", 0.0871, 0, 0.6122], ["Zn", "2a", 0.151, 0, 0.1157], ["Zn", "2a", 0.3331, 0, 0.0012], ["Zn", "2a", 0.3508, 0, 0.3904], ["Zn", "2a", 0.4236, 0, 0.6093], ["Zn", "2a", 0.4978, 0, 0.4991], ["Zn", "2a", 0.7397, 0, 0.8906], ["Zn", "2a", 0.8137, 0, 0.1154], ["Zn", "2a", 0.8308, 0, 0.4989], ["In", "2a", 0.0774, 0, 0.243], ["In", "2a", 0.2459, 0, 0.7528], ["In", "2a", 0.4133, 0, 0.2495], ["In", "2a", 0.581, 0, 0.7479], ["In", "2a", 0.7502, 0, 0.2532], ["In", "2a", 0.9158, 0, 0.7458], ["Ga", "2a", 0.1634, 0, 0.4987], ["Ga", "2a", 0.4022, 0, 0.8805], ["Ga", "2a", 0.4778, 0, 0.1082], ["Ga", "2a", 0.6657, 0, 0.9994], ["Ga", "2a", 0.6806, 0, 0.3809], ["Ga", "2a", 0.7607, 0, 0.617], ["O", "2a", 0.0308, 0, 0.1027], ["O", "2a", 0.0404, 0, 0.7958], ["O", "2a", 0.0614, 0, 0.5027], ["O", "2a", 0.1118, 0, 0.9985], ["O", "2a", 0.1232, 0, 0.7021], ["O", "2a", 0.1395, 0, 0.4047], ["O", "2a", 0.1781, 0, 0.2043], ["O", "2a", 0.2048, 0, 0.596], ["O", "2a", 0.3087, 0, 0.9034], ["O", "2a", 0.3203, 0, 0.2995], ["O", "2a", 0.3666, 0, 0.0969], ["O", "2a", 0.3754, 0, 0.7968], ["O", "2a", 0.3847, 0, 0.4969], ["O", "2a", 0.4499, 0, 0.0126], ["O", "2a", 0.4531, 0, 0.7006], ["O", "2a", 0.4679, 0, 0.404], ["O", "2a", 0.5065, 0, 0.196], ["O", "2a", 0.5288, 0, 0.595], ["O", "2a", 0.6321, 0, 0.9082], ["O", "2a", 0.6479, 0, 0.2978], ["O", "2a", 0.6952, 0, 0.0893], ["O", "2a", 0.7089, 0, 0.7996], ["O", "2a", 0.7139, 0, 0.5009], ["O", "2a", 0.7707, 0, 0.9937], ["O", "2a", 0.7859, 0, 0.7012], ["O", "2a", 0.7894, 0, 0.4016], ["O", "2a", 0.8417, 0, 0.2033], ["O", "2a", 0.8563, 0, 0.5968], ["O", "2a", 0.9586, 0, 0.9008], ["O", "2a", 0.9883, 0, 0.2938]], "relaxed_in": "r²SCAN", "starting_structure": "a calculated one from the Open Quantum Materials Database"}, "ground_state": {"method": "r²SCAN", "program": "dft", "energy_above_hull_meV_per_atom": 29, "magnetic_order": "none"}, "notes_on_the_results": {"notes": ["By Löwdin's projections, Ga1's p orbital along the axis of Vzz holds 0.44 electrons, and the two across it 0.44 each on average; Ga2's p orbital along the axis of Vzz holds 0.44 electrons, and the two across it 0.43 each on average; Ga5's p orbital along the axis of Vzz holds 0.44 electrons, and the two across it 0.42 each on average. These counts move charge from anions to cations, so they compare only between sites with like neighbours, and to about 0.03 electron. In our tests an imbalance of under 0.2 electron followed the gradient poorly.", "Where the asymmetry is near 1, Vzz's sign and axis say little.", "The remaining notes are on the crystal's structure and ground state.", "Another structure of this formula, one from the Materials Project in space group P6_3/mmc, lies 14 meV per atom below the crystal."]}, "run_times": {"this_property": ["r²SCAN single point with electric field gradients (54 atoms, 80 k-points): 82 s on 16 vCPUs (AMD EPYC).", "r²SCAN single point (54 atoms, 80 k-points): 3.0 min on 16 vCPUs (AMD EPYC).", "Together these used 70 vCPU-minutes."]}}